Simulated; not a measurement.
{"material": "amorphous SiO₂/largely crystalline HfO₂ with an oxide layer of 75% Po and 25% La", "family": "dipole layers between amorphous silica and largely crystalline hafnia", "design": {"dopant": "La", "codopant": "Po", "share": 75}, "added_cations_1e14_per_cm2": {"La": 1.81, "Po": 5.44}, "method": "Learned potentials made this structure. NEP89 quenched the two films, and PET-MAD relaxed them, and then, with every mass set to 25 u, melted the middle of the stack at 5000 K, held it at 3200 K for 4.5 ps, cooled it to 1400 K in 9 ps and then to 100 K, and relaxed it. r²SCAN at 500 eV (PAW, Γ point, dipole correction) then relaxed it for up to 12 steps, towards 0.12 eV/Å. Atoms tagged 0 stayed where the potentials put them, and those tagged 2 moved as one body. The undoped stacks' and crystalline oxides' values were calculated beforehand in the DFT code, with the same PAW files. A threshold shift is the vacuum step of a blank, which is the same stack with a layer of HfO₂, less this stack's.", "check_against_measurements": "This method missed its check: for six elements, differences between mean shifts were 0.32 V off, where 0.25 was allowed and predicting no change gives 0.44. That supports a large change's direction, and not its size. The other quantities are unchecked. No measured shift was compared for Po.", "limits": "There is no silicon channel, gate metal or fixed charge, and the layer was put at the interface by hand. The potentials have no explicit long-range electrostatics. PET-MAD's energies favour large dipoles more than r²SCAN's do, so it probably exaggerates differences between layers. The slab's free faces can set its gap. The melt's height is fixed by an assumed volume for each oxide, which the added thickness mostly repeats.", "note": "This is one small glass. Its step scatters from glass to glass by 0.6 to 1.2 V, depending on the layer, so only the mean of many is a prediction. A state's shares are as the DFT code divides it among the atoms, and another division would give other shares.", "zero_of_the_shifts": "The blank only adds HfO₂ to HfO₂, which should shift nothing, yet its vacuum step lies 0.26 ± 0.05 V from that of the stack with no layer, for an unknown cause. So the zero of these shifts is unsure by about that much, and those from the blank were mostly more negative than the measured ones.", "threshold_shift_of_all_cells_V": {"mean": -0.697, "standard_error": 0.066, "cells": 127, "mean_from_the_stack_with_no_layer": -0.438}, "r2SCAN": {"vacuum_step_hafnia_less_silica_eV": 0.308, "slab_gap_eV": 1.475, "highest_filled_state_shares": {"O": 0.95, "Si": 0.0, "Hf": 0.05, "Po": 0.0, "La": 0.0}, "lowest_empty_state_shares": {"O": 0.46, "Si": 0.04, "Hf": 0.0, "Po": 0.5, "La": 0.01}, "threshold_shift_V": -2.232, "largest_force_left_eV_per_angstrom": 0.08, "dopants": {"La": {"effective_coordination_number": 6.24, "oxygen_bond_angstrom": 2.471, "share_of_its_oxygens_on_Si": 0.2, "share_of_its_oxygens_on_Hf": 0.73}, "Po": {"effective_coordination_number": 4.18, "oxygen_bond_angstrom": 2.13, "share_of_its_oxygens_on_Si": 0.22, "share_of_its_oxygens_on_Hf": 0.7}}, "Si_O_Si_bridges": 43, "oxygens_on_one_Si": 10, "O_O_bonds": 0}, "structure_from_the_learned_potentials": {"cell_angstrom": [10.5, 10.5, 30.0], "elements": "O O O O O Si O Si O O O O Si O Si O Si O Si O O O O Si O Si Si Si O Si O O O Si O Si Si O Si Si O O Si O O Si O Si O O O O O O O Si Si O O O O Si O O O O O O Si O O Si O O O O Hf O Hf Hf Hf Hf O O O O O O O Hf O O O O O O Hf O Hf Hf O O O O O O Hf O O O O Hf O Hf O O O Hf O Hf O O O O Hf O O O O O Hf Hf Hf O O Hf Hf O O Hf O Hf Hf Hf O O O Po O O O La La O O Po Po O Po O Po O O O O O Po", "tags": "11101000101010011001111111101001000111111101001000110011101000000100001011211122222121222121112122121111212211212121222222112212221211111211211211111111111111111111111", "positions_angstrom": [[4.225, 4.334, 10.046], [2.169, 8.014, 10.247], [6.563, 7.913, 11.93], [7.817, 4.798, 8.205], [0.364, 4.149, 12.069], [1.522, 1.25, 6.454], [5.402, 3.393, 7.948], [4.64, 0.647, 6.585], [0.273, 5.408, 19.028], [2.52, 8.545, 5.634], [2.483, 6.79, 14.513], [1.077, 5.396, 6.934], [4.607, 0.361, 9.695], [9.558, 6.74, 8.166], [8.636, 4.002, 7.048], [9.368, 0.99, 9.411], [6.551, 9.523, 11.651], [3.071, 0.876, 6.34], [10.462, 2.067, 8.807], [2.739, 0.37, 16.311], [1.475, 8.493, 12.801], [7.432, 6.606, 9.909], [1.669, 2.06, 12.961], [0.463, 5.32, 10.917], [9.872, 1.422, 11.923], [0.936, 8.264, 11.301], [5.458, 0.406, 14.333], [1.106, 8.886, 6.351], [2.502, 3.278, 19.682], [4.436, 5.568, 5.953], [0.708, 10.421, 5.891], [0.776, 2.597, 10.152], [4.964, 9.688, 5.951], [10.241, 6.297, 6.746], [1.336, 2.779, 5.848], [1.152, 7.741, 14.224], [3.229, 5.36, 14.143], [5.022, 9.588, 15.175], [3.481, 5.57, 10.938], [9.445, 0.237, 10.886], [3.278, 5.326, 12.481], [9.671, 4.948, 9.994], [2.011, 4.146, 6.481], [0.031, 9.52, 10.831], [1.316, 8.785, 7.978], [4.153, 4.334, 8.432], [1.98, 5.402, 10.279], [5.995, 3.208, 6.423], [0.04, 7.7, 5.968], [4.352, 5.691, 7.573], [0.121, 6.846, 11.348], [6.621, 1.089, 15.262], [7.597, 3.036, 6.318], [9.241, 5.176, 6.079], [3.129, 10.208, 9.538], [0.622, 2.491, 11.819], [6.25, 6.578, 11.068], [9.753, 3.099, 7.789], [4.341, 1.579, 14.138], [5.626, 4.54, 5.558], [3.855, 8.33, 7.873], [4.02, 8.399, 6.243], [4.667, 7.1, 5.507], [5.421, 1.825, 5.819], [1.115, 1.322, 7.999], [5.61, 9.768, 10.346], [2.792, 3.655, 7.834], [5.012, 0.698, 8.169], [2.661, 8.774, 8.895], [3.067, 4.83, 5.439], [4.698, 5.102, 14.658], [8.626, 5.834, 9.134], [9.226, 0.099, 16.606], [3.443, 6.496, 19.29], [2.173, 1.981, 24.56], [8.852, 7.786, 16.944], [10.49, 8.945, 17.246], [6.772, 3.965, 16.838], [7.422, 8.378, 24.133], [2.171, 5.792, 23.038], [0.422, 8.38, 24.136], [0.422, 3.128, 24.135], [7.423, 6.905, 22.745], [5.818, 8.209, 20.032], [0.422, 9.63, 22.551], [9.226, 0.314, 20.903], [0.423, 1.657, 22.745], [5.673, 7.234, 24.559], [0.423, 4.38, 22.553], [5.338, 6.797, 18.672], [9.17, 9.672, 24.506], [1.991, 8.526, 20.572], [5.651, 5.527, 20.927], [4.821, 4.67, 18.574], [9.171, 1.981, 24.559], [8.987, 2.857, 14.85], [3.923, 8.378, 24.136], [7.421, 1.656, 22.745], [2.208, 1.746, 18.064], [5.671, 5.792, 23.037], [5.975, 10.305, 12.918], [8.007, 5.516, 14.786], [2.241, 4.164, 14.633], [9.012, 5.784, 20.999], [2.172, 7.232, 24.561], [9.761, 4.736, 16.63], [5.671, 0.543, 23.035], [9.172, 7.232, 24.561], [1.655, 7.819, 17.596], [8.86, 3.06, 20.242], [3.92, 4.378, 22.554], [0.648, 9.997, 20.355], [7.422, 9.629, 22.549], [2.55, 2.195, 14.867], [3.92, 9.628, 22.552], [7.363, 6.001, 18.895], [2.17, 9.673, 24.509], [2.171, 0.543, 23.036], [0.422, 6.906, 22.746], [9.172, 0.544, 23.034], [5.672, 1.982, 24.56], [5.671, 4.424, 24.511], [4.11, 1.119, 18.761], [10.306, 6.886, 14.182], [7.422, 3.128, 24.136], [3.922, 1.656, 22.746], [0.407, 2.598, 18.663], [3.922, 6.905, 22.749], [7.42, 4.379, 22.552], [2.169, 4.423, 24.512], [7.476, 4.577, 20.408], [9.172, 5.793, 23.036], [7.571, 1.284, 19.982], [6.972, 1.445, 17.934], [2.196, 0.631, 20.89], [0.451, 3.946, 20.2], [3.75, 4.71, 20.344], [9.171, 4.422, 24.509], [1.973, 5.493, 20.974], [5.378, 2.914, 17.882], [5.672, 9.674, 24.508], [1.461, 6.999, 19.413], [7.796, 6.054, 16.828], [3.922, 3.128, 24.137], [10.223, 8.36, 19.323], [6.36, 5.087, 11.754], [1.018, 10.496, 18.391], [4.209, 9.929, 20.04], [5.885, 0.469, 20.874], [6.296, 2.949, 19.821], [4.728, 1.736, 10.556], [8.064, 8.14, 20.462], [6.447, 3.649, 14.509], [7.819, 9.934, 18.968], [6.825, 2.442, 12.439], [6.323, 3.121, 10.719], [9.927, 4.832, 14.551], [0.979, 8.87, 15.37], [7.262, 10.127, 16.938], [6.06, 6.941, 16.83], [9.518, 2.538, 16.858], [8.027, 10.092, 11.281], [0.94, 2.142, 16.222], [4.456, 8.858, 18.022], [3.599, 2.734, 16.781], [4.64, 6.7, 10.629], [3.351, 8.948, 16.267]]}, "structure_after_r2SCAN": {"cell_angstrom": [10.5, 10.5, 30.0], "elements": "O O O O O Si O Si O O O O Si O Si O Si O Si O O O O Si O Si Si Si O Si O O O Si O Si Si O Si Si O O Si O O Si O Si O O O O O O O Si Si O O O O Si O O O O O O Si O O Si O O O O Hf O Hf Hf Hf Hf O O O O O O O Hf O O O O O O Hf O Hf Hf O O O O O O Hf O O O O Hf O Hf O O O Hf O Hf O O O O Hf O O O O O Hf Hf Hf O O Hf Hf O O Hf O Hf Hf Hf O O O Po O O O La La O O Po Po O Po O Po O O O O O Po", "tags": "11101000101010011001111111101001000111111101001000110011101000000100001011211122222121222121112122121111212211212121222222112212221211111211211211111111111111111111111", "positions_angstrom": [[4.199, 4.368, 10.038], [2.191, 7.975, 10.228], [6.55, 7.93, 11.902], [7.817, 4.798, 8.205], [0.371, 4.148, 12.043], [1.522, 1.25, 6.454], [5.402, 3.393, 7.948], [4.64, 0.647, 6.585], [0.391, 5.606, 18.864], [2.52, 8.545, 5.634], [2.579, 6.973, 14.511], [1.077, 5.396, 6.934], [4.614, 0.374, 9.7], [9.558, 6.74, 8.166], [8.636, 4.002, 7.048], [9.363, 1.005, 9.412], [6.573, 9.545, 11.625], [3.071, 0.876, 6.34], [10.462, 2.067, 8.807], [2.832, 0.568, 16.199], [1.532, 8.583, 12.74], [7.442, 6.647, 9.874], [1.768, 2.122, 12.9], [0.474, 5.316, 10.9], [9.954, 1.381, 11.916], [0.957, 8.266, 11.282], [5.562, 0.568, 14.263], [1.106, 8.886, 6.351], [2.575, 3.472, 19.569], [4.436, 5.568, 5.953], [0.708, 10.421, 5.891], [0.782, 2.614, 10.13], [4.964, 9.688, 5.951], [10.241, 6.297, 6.746], [1.336, 2.779, 5.848], [1.238, 7.909, 14.209], [3.273, 5.53, 14.069], [5.132, 9.801, 15.171], [3.452, 5.657, 10.856], [9.479, 0.225, 10.873], [3.203, 5.558, 12.403], [9.651, 4.958, 10.011], [2.011, 4.146, 6.481], [0.048, 9.494, 10.752], [1.316, 8.785, 7.978], [4.153, 4.334, 8.432], [1.956, 5.396, 10.19], [5.995, 3.208, 6.423], [0.04, 7.7, 5.968], [4.352, 5.691, 7.573], [0.16, 6.838, 11.373], [6.772, 1.255, 15.114], [7.597, 3.036, 6.318], [9.241, 5.176, 6.079], [3.136, 10.202, 9.554], [0.667, 2.496, 11.807], [6.243, 6.612, 11.012], [9.753, 3.099, 7.789], [4.463, 1.754, 14.048], [5.626, 4.54, 5.558], [3.855, 8.33, 7.873], [4.02, 8.399, 6.243], [4.667, 7.1, 5.507], [5.421, 1.825, 5.819], [1.115, 1.322, 7.999], [5.645, 9.787, 10.31], [2.792, 3.655, 7.834], [5.012, 0.698, 8.169], [2.661, 8.774, 8.895], [3.067, 4.83, 5.439], [4.769, 5.245, 14.477], [8.626, 5.834, 9.134], [9.318, 0.33, 16.549], [3.521, 6.662, 19.135], [2.271, 2.161, 24.421], [8.918, 8.026, 16.814], [10.577, 9.162, 17.14], [6.85, 4.149, 16.712], [7.521, 8.559, 23.994], [2.269, 5.973, 22.899], [0.52, 8.56, 23.997], [0.521, 3.308, 23.996], [7.521, 7.086, 22.606], [5.885, 8.381, 19.951], [0.52, 9.81, 22.412], [9.319, 0.5, 20.754], [0.521, 1.837, 22.607], [5.772, 7.414, 24.42], [0.521, 4.56, 22.414], [5.416, 6.995, 18.588], [9.268, 9.853, 24.368], [2.156, 8.756, 20.388], [5.74, 5.721, 20.775], [4.913, 4.849, 18.465], [9.27, 2.161, 24.42], [9.061, 3.053, 14.756], [4.021, 8.559, 23.998], [7.52, 1.836, 22.606], [2.299, 1.953, 17.991], [5.77, 5.972, 22.898], [6.003, 10.376, 12.853], [8.056, 5.702, 14.646], [2.278, 4.335, 14.529], [9.132, 5.943, 20.846], [2.27, 7.412, 24.423], [9.799, 4.951, 16.54], [5.769, 0.723, 22.896], [9.27, 7.412, 24.422], [1.749, 8.031, 17.466], [8.94, 3.261, 20.081], [4.018, 4.558, 22.415], [0.735, 10.191, 20.238], [7.52, 9.81, 22.411], [2.671, 2.358, 14.835], [4.018, 9.809, 22.413], [7.454, 6.193, 18.75], [2.268, 9.854, 24.371], [2.27, 0.724, 22.897], [0.521, 7.087, 22.608], [9.27, 0.724, 22.895], [5.77, 2.163, 24.421], [5.77, 4.604, 24.373], [4.181, 1.333, 18.663], [10.397, 7.059, 14.234], [7.52, 3.308, 23.997], [4.02, 1.836, 22.608], [0.468, 2.798, 18.549], [4.02, 7.085, 22.61], [7.518, 4.56, 22.414], [2.267, 4.603, 24.374], [7.562, 4.765, 20.281], [9.271, 5.973, 22.898], [7.632, 1.453, 19.876], [7.071, 1.642, 17.802], [2.309, 0.816, 20.735], [0.501, 4.177, 20.081], [3.829, 4.888, 20.225], [9.27, 4.602, 24.37], [2.058, 5.702, 20.835], [5.458, 3.094, 17.798], [5.771, 9.854, 24.37], [1.566, 7.189, 19.284], [7.849, 6.279, 16.7], [4.02, 3.308, 23.998], [10.327, 8.565, 19.212], [6.359, 5.105, 11.668], [1.111, 10.701, 18.27], [4.234, 10.11, 19.986], [5.964, 0.653, 20.755], [6.383, 3.131, 19.708], [4.764, 1.762, 10.539], [8.13, 8.328, 20.371], [6.56, 3.778, 14.422], [7.853, 10.106, 18.843], [6.966, 2.491, 12.338], [6.339, 3.148, 10.685], [9.984, 5.002, 14.498], [1.075, 9.108, 15.276], [7.367, 10.311, 16.832], [6.131, 7.184, 16.724], [9.617, 2.711, 16.777], [8.065, 10.075, 11.261], [1.022, 2.357, 16.113], [4.499, 9.058, 17.954], [3.679, 2.943, 16.654], [4.656, 6.737, 10.515], [3.437, 9.14, 16.213]]}, "run_times": ["melt and quench of 2 cells with the learned potential PET-MAD, 64 runs (167 atoms): 2,121 to 5,614 s each on 4 vCPUs (AMD EPYC, Intel Xeon).", "r²SCAN relaxation, 128 runs (167 atoms): 525 to 2,650 s each on 16 vCPUs (AMD EPYC, Intel Xeon).", "HSE06 single point, 4 runs (167 atoms): 605 to 1,013 s each on 16 vCPUs (AMD EPYC)."]}